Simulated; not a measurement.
{"formula": "CuTi2O5", "space_group": "C2/c", "property": "surface energy and band edges", "of": {"face": "(5 1 0)", "terminations": ["3 O (out of Ti2O4), with 2 Cu at 0.36 Å, O at 0.47 Å, Ti2O2 (out of Ti2O4) at 0.71 Å and Ti2O4 at 1.83 Å beneath it as cut", "2 O (out of Ti2O4), with O at 0.47 Å, Ti2O (out of Ti2O4) at 0.72 Å and Ti2O4 at 1.84 Å beneath it as cut"]}, "method": {"name": "r²SCAN on a slab, with HSE06 for the band edges that are marked so", "program": "dft", "known_error": "Magnets with a gap are untested, and on ten faces of other crystals ionisation energies were on average 0.8 eV too low in r²SCAN and 0.4 eV off in HSE06, and up to 1.7 and 1.1 too low."}, "notes": ["The slab was started in the crystal's magnetic order, and no other was tried at the face.", "The band edges are the crystal's own, and leave out the face's states in the gap, which either side may hold.", "The moments are sizes, for each element's outermost atoms, however deep those lie. Each is within a sphere whose radius is about 0.4 of its atom's shortest bond, so a change in that bond at the face changes the value by that alone.", "The cut isn't flat, but goes round some atoms.", "The cut breaks 15.1 Ti–O (1.89 to 2.32 Å) and 10.8 Cu–O (2.03 to 2.28 Å) bonds per nm², for the two new faces together.", "The slab's two sides differ, so its energy and stress are their means, and any pair of numbers is in the order of the terminations.", "The slab's atoms weren't shaken in DFT, so any distortion that orders the orbitals at the face may have been missed. In our tests with a U on six faces whose ions have a choice of orbitals, shaking lowered two surface energies, by 12 and 23%.", "The slab is bare and stoichiometric. A learned potential (PET-OMat) chose its cut and starting positions, from which r²SCAN relaxed it, with its middle held. A reconstruction may have been missed.", "The remaining notes are on the crystal's structure and ground state.", "r²SCAN can choose the wrong magnetic order, or give one to a crystal that really has none."], "caution": "The crystal's structure or ground state is in some doubt; see the notes after the results.", "values": {"mean_surface_energy_J_per_m2": 0.96, "ionisation_energy_eV": [6.64, 6.77], "electron_affinity_eV": [5.61, 5.74], "ionisation_energy_hse06_eV": [7.92, 8.06], "electron_affinity_hse06_eV": [4.45, 4.59], "empty_surface_states_below_conduction_bottom_eV": 0.42, "mean_tensile_surface_stress_averaged_over_directions_N_per_m": 1.5, "outer_atoms_move_out_from_slab_middle_A": [{"O": {"least": -0.23, "greatest": -0.01}}, {"O": -0.03}], "moment_within_spheres_of_topmost_atoms_μB": [{"Cu": 0.59}, {"Cu": 0.6}], "their_moment_within_spheres_in_the_crystal_μB": [{"Cu": 0.65}, {"Cu": 0.65}]}, "structure": {"cell": {"a": 10.353, "b": 4.993, "c": 6.898, "beta": 108.91}, "sites": [["Cu", "4a", 0, 0, 0], ["Ti", "8f", 0.1349, 0.4805, 0.2239], ["O", "4e", 0, 0.1934, 0.25], ["O", "8f", 0.0813, 0.3493, 0.9429], ["O", "8f", 0.206, 0.1915, 0.6669]], "relaxed_in": "r²SCAN", "starting_structure": "a calculated one from the Open Quantum Materials Database", "slab": {"atoms": 144, "thickness_A": 16.4, "surface_cell": {"a": 6.9, "b": 13.51, "gamma": 82.9}}}, "ground_state": {"method": "r²SCAN", "program": "dft", "energy_above_hull_meV_per_atom": 62, "magnetic_order": "antiferromagnetic"}, "notes_on_the_results": {"notes": ["The remaining notes are on the crystal's structure and ground state.", "Without a U, the gap in r²SCAN of a compound with moments on an open d shell can be several times too narrow."]}, "run_times": {"this_property": ["The learned potential PET-OMat, first guess at the structure, which DFT may not use (16 atoms): 7 s on 4 vCPUs (AMD EPYC).", "The learned potential PET-OMat, screening and relaxations of candidate slabs, 5 runs: from 8 s (at most 96 atoms) to 11 min (at most 96 atoms, 14 faces) on 16 vCPUs, summing to 21 min.", "r²SCAN single point, 16 runs (spin-polarised): from 9 s (16 atoms, 75 k-points) to 22 min (192 atoms, 33 k-points, cell with vacuum) on 16 vCPUs, summing to 68 min.", "r²SCAN relaxation in a fixed cell, 6 runs (spin-polarised, cell with vacuum): from 63 s (48 atoms, 12 k-points, 6 steps) to 8.6 min (128 atoms, 16 k-points, 6 steps) on 16 vCPUs (AMD EPYC), summing to 27 min.", "r²SCAN relaxation in a fixed cell (192 atoms, 16 k-points, spin-polarised, cell with vacuum, 8 steps): 10 min on 32 vCPUs (AMD EPYC).", "r²SCAN single point with band energies, 3 runs (spin-polarised, cell with vacuum): from 5.5 min (80 atoms, 30 k-points, bands at 29 k-points) to 23 min (192 atoms, 33 k-points, bands at 14 k-points) on 16 vCPUs (AMD EPYC), summing to 40 min.", "r²SCAN single point with band energies (16 atoms, 50 k-points, bands at 1 k-point, spin-polarised): 18 s on 4 vCPUs (AMD EPYC).", "HSE06 single point with band energies (16 atoms, 50 k-points, bands at 5 k-points, spin-polarised): 55 s on 16 vCPUs (Intel Xeon).", "HSE06 single point, 3 runs (spin-polarised, cell with vacuum): from 2.8 min (48 atoms, 12 k-points) to 28 min (128 atoms, 5 k-points) on 16 vCPUs (AMD EPYC), summing to 52 min.", "Together these used 61 vCPU-hours.", "These runs were for 3 cuts of its faces together."]}}